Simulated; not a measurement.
{"formula": "CuGaSeS", "space_group": "I2_12_12_1", "property": "Seebeck coefficient against doping and temperature", "of": {"carriers": "electrons"}, "method": {"name": "Boltzmann equation at a constant relaxation time, on HSE06's bands with spin–orbit coupling, as our own script fitted them to its levels and r²SCAN's", "program": "The DFT code and BoltzTraP2 26.3.1", "known_error": "In our tests on 16 doped crystals with gaps under 1 eV in r²SCAN, it missed 66 measured coefficients by 20 μV/K in the median, and nine in ten by under 70."}, "notes": ["BoltzTraP2 interpolated the bands from 291 k-points that symmetry leaves distinct, and misses further points near the edges by about 2 meV.", "Each mass is that of one parabolic band with as many electrons and the same conductivity or Seebeck coefficient.", "The values without an axis are for grains of all orientations side by side.", "While one sign of carrier conducts, the coefficient depends on how the relaxation time changes with energy, and not on its length. The second set of values has scattering in proportion to the density of states, which in doped crystals missed measurements by more, nearly always falling short, and sometimes had the wrong sign.", "The highest power factor is sought among the dopings of 10¹⁷ to 10²¹ per cm³ that give the coefficient the carriers' own sign, and leave the Fermi level within 0.5 eV of the gap.", "Doping only moves the Fermi level in the static crystal's bands, which is crude at 10²¹ per cm³. Phonon drag and polarons are left out, and whether the crystal can be so doped or so heated isn't calculated.", "The remaining notes are on the crystal's structure and ground state.", "r²SCAN puts Cu's and Ag's filled d levels too high, so such a compound's gap is typically 0.6 to 1.1 eV too narrow, and can close."], "caution": "Some of these results are doubtful; see the notes after them.", "values": {"net_doping_per_cm3": [1e+18, 1e+19, 1e+20, 1e+21], "seebeck_coefficient_microvolt_per_K": {"300 K": [-258, -98, -26, null], "600 K": [-350, -168, -53, null], "900 K": [-407, -218, -81, null]}, "seebeck_coefficient_with_scattering_by_density_of_states_microvolt_per_K": {"300 K": [-208, -60, -5, null], "600 K": [-293, -116, -13, null], "900 K": [-344, -157, -24, null]}, "seebeck_coefficient_by_axis_microvolt_per_K": {"a": {"300 K": [-258, -98, -27, null], "600 K": [-350, -168, -53, null], "900 K": [-407, -218, -81, null]}, "b": {"300 K": [-259, -98, -26, null], "600 K": [-350, -168, -53, null], "900 K": [-407, -218, -81, null]}, "c": {"300 K": [-258, -98, -26, null], "600 K": [-350, -167, -53, null], "900 K": [-406, -218, -80, null]}}, "conductivity_over_relaxation_time_1e18_per_ohm_m_s": {"300 K": [0.17, 1.6, 11, null], "600 K": [0.15, 1.5, 11, null], "900 K": [0.14, 1.4, 10, null]}, "conductivity_over_relaxation_time_by_axis_1e18_per_ohm_m_s": {"a": {"300 K": [0.17, 1.6, 11, null], "600 K": [0.16, 1.5, 11, null], "900 K": [0.15, 1.4, 11, null]}, "b": {"300 K": [0.16, 1.5, 11, null], "600 K": [0.15, 1.4, 10, null], "900 K": [0.14, 1.3, 9.9, null]}, "c": {"300 K": [0.17, 1.6, 11, null], "600 K": [0.16, 1.5, 11, null], "900 K": [0.14, 1.4, 10, null]}}, "undoped_seebeck_coefficient_microvolt_per_K": {"900 K": -620}, "undoped_seebeck_coefficient_with_scattering_by_density_of_states_microvolt_per_K": {"900 K": -957}, "undoped_seebeck_coefficient_by_axis_microvolt_per_K": {"a": {"900 K": -622}, "b": {"900 K": -613}, "c": {"900 K": -625}}, "undoped_conductivity_over_relaxation_time_1e18_per_ohm_m_s": {"900 K": 0.00011}, "undoped_conductivity_over_relaxation_time_by_axis_1e18_per_ohm_m_s": {"a": {"900 K": 0.00012}, "b": {"900 K": 0.00011}, "c": {"900 K": 0.00011}}, "undoped_carriers_of_each_sign_per_cm3": {"900 K": 650000000000000.0}, "fermi_level_above_the_conduction_band_bottom_eV": {"300 K": [-0.01, 0.1, 0.39, null], "600 K": [-0.08, 0.07, 0.38, null], "900 K": [-0.17, 0.03, 0.36, null]}, "conductivity_mass_in_electron_masses": {"300 K": [0.17, 0.18, 0.25, null], "600 K": [0.18, 0.19, 0.26, null], "900 K": [0.2, 0.21, 0.27, null]}, "seebeck_mass_in_electron_masses": {"300 K": [0.16, 0.16, 0.19, null], "600 K": [0.16, 0.17, 0.19, null], "900 K": [0.17, 0.17, 0.2, null]}, "highest_power_factor_over_relaxation_time_1e10_W_per_m_K2_s": {"300 K": 1.6, "600 K": 4.2, "900 K": 7.5}, "doping_at_that_power_factor_per_cm3": {"300 K": 5e+18, "600 K": 2e+19, "900 K": 3e+19}, "seebeck_coefficient_at_that_power_factor_microvolt_per_K": {"300 K": -133, "600 K": -137, "900 K": -138}, "gap_of_these_bands_eV": 1.72}, "structure": {"cell": {"a": 5.437, "b": 5.477, "c": 10.821}, "sites": [["Cu", "4c", 0, 0.25, 0.1101], ["Ga", "4c", 0, 0.25, 0.6216], ["Se", "4a", 0.7593, 0, 0.25], ["S", "4b", 0.25, 0.9949, 0]], "relaxed_in": "r²SCAN", "starting_structure": "a calculated one from the Materials Project"}, "ground_state": {"method": "r²SCAN", "program": "dft", "energy_above_hull_meV_per_atom": 8, "magnetic_order": "none"}, "notes_on_the_results": {"notes": ["The bands are r²SCAN's, corrected by a fit to HSE06's own levels at 39 k-points. Near the edges the fit misses a point that is left out of it by about 6 meV, on average.", "The bands have a gap of 1.72 eV, against a gap of 0.90 eV in r²SCAN with spin–orbit coupling.", "Within 0.3 eV of their bottom, the conduction bands have minima at Γ (one valley).", "The undoped values hang on the gap, and the coefficient above all on the assumption that electrons and holes have the same relaxation time. At 900 K they hold only for a perfect crystal, since a real one's defects can outnumber so few carriers. At 900 K the coefficient can be tens of μV/K off, since the sums count no state over 18 kT from the Fermi level. At 300 and 600 K the gap is too wide for the sums to give them.", "A null Seebeck coefficient at one doping is where the Fermi level would lie over 0.5 eV beyond the gap, which wasn't calculated."]}, "run_times": {"this_property": ["r²SCAN+SOC single point with band energies, 8 runs (8 atoms, 128 k-points): from 17 s (bands at 4 k-points) to 52 s (bands at 117 k-points) on 16 vCPUs (AMD EPYC), summing to 3.8 min.", "Gaussian-process model of a hybrid's correction to the bands, 3 runs: 2 s each on 4 vCPUs (AMD EPYC), summing to 6 s.", "HSE06+SOC single point with band energies, 2 runs (8 atoms, 3×3×3 k-mesh, light settings): 2.9 min (bands at 13 k-points) and 3.5 min (bands at 18 k-points) on 16 vCPUs (AMD EPYC).", "BoltzTraP2, band interpolation and Boltzmann transport (8 atoms, 12 bands, 291 irreducible k-points): 17 s on 4 vCPUs (AMD EPYC).", "BoltzTraP2, band interpolation and search for valleys (8 atoms, 12 bands, 291 irreducible k-points): 18 s on 4 vCPUs (AMD EPYC).", "Together these used 2.7 vCPU-hours."]}}